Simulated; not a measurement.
{"formula": "K3Ca(AsO4)2", "space_group": "C2/m", "property": "magnetic ground state among collinear orders", "method": {"name": "r²SCAN", "program": "dft", "known_error": "On insulators without a U in our tests, it told rightly whether a magnet has a net moment or is an antiferromagnet in 124 of 135, missed measured ordered moments by 0.4 μB on average, and gave an order to 9 of 22 that really have none. Its competing phases and elements may have used any of our builds. Put on one zero, their energies agreed within 0.13 meV per atom in nine of ten, but about one magnetic run in fifty ended in another state."}, "notes": ["The moments are spins alone, and a site's is that within a sphere whose radius is about 0.4 of its atom's shortest bond.", "A label such as O1 counts that element's sites, in the structure's order.", "Where the moments lie on non-metals, the gap in r²SCAN can be far narrower than a hybrid functional's."], "caution": "Some of these results are doubtful; see the notes after them.", "structure": {"cell": {"a": 10.177, "b": 5.876, "c": 7.486, "beta": 97.06}, "sites": [["K", "2a", 0, 0, 0], ["K", "4i", 0.3307, 0, 0.3188], ["Ca", "2c", 0, 0, 0.5], ["As", "4i", 0.346, 0, 0.7624], ["O", "4i", 0.1795, 0, 0.7293], ["O", "4i", 0.3887, 0, 0.9918], ["O", "8j", 0.094, 0.266, 0.3287]], "relaxed_in": "r²SCAN", "starting_structure": "a calculated one, made by putting other elements into a structure from the Materials Project or the Crystallography Open Database and relaxing it with the learned potential PET-OMat"}, "values": {"magnetic_order": "ferromagnetic", "kind_of_order_is_decided_in_this_method": false, "net_moment_μB_per_formula_unit": 1.0, "magnetisation_T": 0.052, "site_moments_μB": {"O1": 0.04, "O2": 0.4}, "list_of_orders": [{"order": "spins opposed in none of the O2–O2 pairs at 4.09 Å and all at 7.49 Å", "energy_meV_per_magnetic_atom": -0.2}, {"order": "spins opposed in all of the O2–O2 pairs at 4.09 Å and all at 7.49 Å", "energy_meV_per_magnetic_atom": -0.1}, {"order": "parallel spins", "energy_meV_per_magnetic_atom": 0}, {"order": "spins opposed in half of the O2–O2 pairs at 4.09 Å and none at 7.49 Å", "energy_meV_per_magnetic_atom": 0.0}]}, "ground_state": {"method": "r²SCAN", "program": "dft", "energy_above_hull_meV_per_atom": 40}, "notes_on_the_results": {"notes": ["By their coarse meshes of k-points, the list's energies can be several meV off.", "The lowest orders that were compared lie within 1 meV per magnetic atom of each other, so in this method the crystal would order only below about 10 K, if at all, unless other pairs of spins couple more strongly.", "The magnetic order is undecided, since the lowest states are too close to rank with confidence. One of them has opposed spins and no net moment, and the values are for another.", "No state is clearly lower than this one, of those found from 13 collinear starts. The list's distances and energies, per magnetic atom, are from rougher runs with fewer k-points, on the structure relaxed from parallel spins. With the full k-points, and relaxed only where that promised a gain, the best other state lies 0.1 meV per magnetic atom lower. That is so slight that parallel spins are shown by convention. The gap depends on the order: in r²SCAN and on the same k-points, another state, with opposed spins and no net moment, has a gap that is 0.06 eV wider. In the rougher runs, an opposed order at −0.1 meV per magnetic atom has a gap in r²SCAN that is 0.12 eV wider than parallel spins'. The list leaves out further states, from +0.1 up. The atoms that count as magnetic here are 1/4 of the O."]}}